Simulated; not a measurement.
{"formula": "HfRhAu", "space_group": "I4mm", "property": "Mössbauer parameters", "of": {"nucleus": "197Au"}, "method": {"name": "r²SCAN", "program": "dft", "known_error": "Those of linear gold(I) were 11 to 38% too small, and those of square-planar gold(III) up to 1.9 mm/s off, most of all where the measured one is near zero."}, "notes": ["Spin–orbit coupling is left out, which can move the gradients at and beside Hf and Au. In our tests it moved some heavy elements' by next to nothing, and Bi's in Bi₂Se₃ by over half.", "The line was fitted to shifts from −1.47 to +2.45 mm/s, so one outside that range may be further off."], "values": {"sites": {"Au": {"isomer_shift_mm_per_s": null, "quadrupole_splitting_mm_per_s": -2.74, "Vzz_1e21_V_per_m2": -25.8, "asymmetry": 0, "Vzz_axis": "along c (along its bonds to Hf and Rh)"}}}, "structure": {"cell": {"a": 3.405, "c": 8.925}, "sites": [["Hf", "2a", 0, 0, 0], ["Rh", "2a", 0, 0, 0.3557], ["Au", "2a", 0, 0, 0.675]], "relaxed_in": "r²SCAN", "starting_structure": "a calculated one from the Open Quantum Materials Database"}, "ground_state": {"method": "r²SCAN", "program": "dft", "energy_above_hull_meV_per_atom": 37, "magnetic_order": "none"}, "notes_on_the_results": {"notes": ["The parameters are for atoms at rest. Velocities are for the γ ray of 77.3 keV. The splitting has the sign of eQVzz, for the ground level's tabulated quadrupole moment Q of +547 mb (Stone, IAEA, INDC(NDS)-0833, 2021).", "At Au the isomer shift comes out as +4.43 mm/s.", "By Löwdin's projections in the DFT code, Au's d orbitals hold 9.56 electrons, and dxy + dx²−y² − (dxz + dyz)/2 − dz² is +0.04, with z along the axis of Vzz. These counts move charge from anions to cations, so they compare only between sites with like neighbours, and to about 0.03 electron. A positive imbalance makes Vzz more positive, but uneven p orbitals, which aren't counted, often outweigh it.", "The isomer shift is against a source in Pt, from the density at the nucleus by a straight line that is fitted to the measured shifts of 12 sites. It misses those by nearly a fifth of their range, so the shift isn't given as a value."]}, "run_times": {"this_property": ["r²SCAN single point with electric field gradients (3 atoms, 19,773 k-points): 3.3 min on 4 vCPUs (Intel Xeon).", "r²SCAN single point with electric field gradients on a coarser k-mesh as a check (3 atoms, 7,776 k-points): 36 s on 4 vCPUs (Intel Xeon).", "r²SCAN single point (3 atoms, 4,000 k-points): 45 s on 4 vCPUs (Intel Xeon).", "Together these used 18 vCPU-minutes."]}}